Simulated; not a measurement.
{"formula": "Zr3Fe2", "space_group": "P4/mmm", "property": "magnetocrystalline anisotropy and orbital moments", "method": {"name": "r²SCAN with spin–orbit coupling, in the projected form, by second variation, summed by tetrahedra", "program": "dft", "known_error": "On 20 ferromagnetic metals in our tests, given their measured structures and orders, it had the measured easy direction for 16 and the anisotropy constant within a factor of two for 10, but another order can reverse its sign. r²SCAN has no unique form for spins that can tilt. On 60 random magnets with small cells, in the DFT code but with smearing, older PAW data and coarser k-meshes, the spin–orbit part in its multicollinear form, which we trust less, differed from the projected form's by a median of 21%, and had the other sign for 6. In the projected form, second variation came within 10% of self-consistent runs for 56 of the 58 of those that had both."}, "notes": ["The anisotropy is for 0 K, and includes the dipolar energy. We haven't tested the orbital moments against measurements.", "The remaining notes are on the crystal's structure and ground state.", "r²SCAN puts the magnetic metals Cr, Fe and Co too low in energy beside many of their compounds, so one that has been made can seem unstable, most of all where that element is among its competing phases.", "r²SCAN can give a metal moments that are too large, or that the real one lacks, and can choose the wrong order."], "structure": {"cell": {"a": 3.229, "c": 16.908}, "sites": [["Zr", "1a", 0, 0, 0], ["Zr", "1d", 0.5, 0.5, 0.5], ["Zr", "2g", 0, 0, 0.1853], ["Zr", "2g", 0, 0, 0.3701], ["Fe", "2h", 0.5, 0.5, 0.093], ["Fe", "2h", 0.5, 0.5, 0.28]], "relaxed_in": "r²SCAN", "starting_structure": "a guess, made by putting other elements into a known structure and scaling its cell"}, "values": {"anisotropy_constant_MJ_per_m3": 0.086, "anisotropy_energy_meV_per_magnetic_atom": 0.024, "easy_axis": "c", "direction_is_clear_of_the_k_point_error": true, "orbital_moments_μB": {"spins along c": {"Zr4": -0.015, "Fe1": 0.027, "Fe2": 0.031}, "spins along a": {"Zr4": -0.013, "Fe1": 0.026, "Fe2": 0.032}}}, "ground_state": {"method": "r²SCAN", "program": "dft", "energy_above_hull_meV_per_atom": 112, "magnetic_order": "antiferromagnetic"}, "notes_on_the_results": {"notes": ["In the calculated order, spins are opposed in all of the Fe1–Fe1 pairs at 3.15 Å and in all of the Fe1–Fe2 pairs at 3.16 Å. An element's sites are numbered as they come in the structure. The real crystal's pattern can be another.", "Spin–orbit coupling is added to the collinear state by second variation. In r²SCAN the spin moments within atomic spheres are Zr4 ±0.26, Fe1 ±1.57, Fe2 ±1.66 μB.", "The easy axis is c. Spins at right angles to it, along a, cost 0.0238 meV per magnetic atom more, so K = 0.086 MJ/m³, to within about 0.016 from the k-points and how they are summed.", "In meV per magnetic atom, the energy along a less that along c is made of +0.0380 from spin–orbit coupling in second variation with smearing, +0.0017 from removing the smearing and −0.0159 from the dipolar fields between the atoms (without a sample's shape). Half the change in each element's spin–orbit energy is Zr +0.0263, Fe +0.0157. That splits what two elements cause together equally between them, and would add up to the first part if second order were exact.", "Orbital moments are means over a site's atoms, projected on orthogonalised (Löwdin) atomic orbitals, in second variation, and positive where parallel to the atom's spin.", "The dipolar part is summed over the spin density of the run without spin–orbit coupling. It leaves out each atom's field on itself, taking an atom to be all the points that lie nearest to it. With touching spheres as the atoms, it would be −0.0139 meV per magnetic atom, in place of −0.0159.", "In its projected form, r²SCAN sees the spin density only along the direction that is being tested, so a tilt of the spins away from that direction has no exchange field.", "The finest k-mesh has 1,296 points. The directions' energies are summed on it by tetrahedra, which have no smearing but converge more slowly with the k-mesh. The density, the spin and orbital moments and the elements' shares have a Gaussian smearing of 0.1 eV. The PAW data and the cutoff, of 561 eV, are the defaults of the DFT code."]}, "run_times": {"this_property": ["r²SCAN single point (20 atoms, 162 k-points, spin-polarised): 38 s on 8 vCPUs (AMD EPYC).", "NumPy and SciPy, dipolar sum over the spin density: 8 s on 8 vCPUs (AMD EPYC).", "r²SCAN single point with force-theorem magnetic anisotropy, continued from the converged state, 2 runs (20 atoms, 162 k-points, spin-polarised): 1.7 min and 6.0 min (1,296-point k-mesh for the non-self-consistent bands) on 8 vCPUs (AMD EPYC).", "Together these used 68 vCPU-minutes."]}}